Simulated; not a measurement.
{"formula": "BaIrIn2", "space_group": "Cmcm", "property": "shifts of the vibrations at Γ with pressure", "method": {"name": "harmonic modes at Γ, from force constants by perturbation theory in r²SCAN, in cells with 2% less and more volume, with the shape and atoms relaxed", "program": "The DFT code, with our own scripts for the modes and their slopes", "known_error": "In our only test on a metal, Sb, the slope was nearly twice the measured one, while in 14 insulators without moments, half of 62 measured slopes, all under 10 cm⁻¹ per GPa, were met within 0.4."}, "notes": ["A Grüneisen parameter is −d ln ν/d ln V, and a slope is that times the frequency over the bulk modulus, both at zero pressure and 0 K.", "In our tests, two codes' Grüneisen parameters differed by up to 0.15 for lines above 170 cm⁻¹, and mostly by up to 0.4 for those from 90 to 150, and none under 90 was compared. For a line near 90 cm⁻¹ that pressure softens fast, they were −5.9 and −4.4.", "In our tests on 20 non-magnetic metals in r²SCAN, 1.5 times the k-points along each axis changed the highest line's Grüneisen parameter by 3% or less in 18, and by 10 and 14% in the other two.", "The k-points can move a metal's low modes far: in our tests a denser mesh raised one by half in one metal, and made a large imaginary one real in another.", "The values leave out spin–orbit coupling."], "caution": "Some of these results are doubtful; see the notes after them.", "values": {"highest_mode_slope_cm-1_per_GPa": 2.0, "highest_mode_gruneisen_parameter": 0.6, "least_gruneisen_parameter_of_modes_from_50_cm-1": 0.3, "modes": [{"frequency_cm-1": 60, "symmetry": "B1g", "allowed_in": "Raman", "gruneisen_parameter": 1.6, "slope_cm-1_per_GPa": 2.1, "kinetic_energy_and_motion": "Ba 72%, Ir 20%"}, {"frequency_cm-1": 67, "symmetry": "Ag", "allowed_in": "Raman", "gruneisen_parameter": 0.9, "slope_cm-1_per_GPa": 1.4, "kinetic_energy_and_motion": "Ir 68%, Ba 23%"}, {"frequency_cm-1": 68, "symmetry": "B1u", "allowed_in": "infrared", "gruneisen_parameter": 1.9, "slope_cm-1_per_GPa": 2.8, "kinetic_energy_and_motion": "In 62%, Ba 28%"}, {"frequency_cm-1": 75, "symmetry": "B3u", "allowed_in": "infrared", "gruneisen_parameter": 2.4, "slope_cm-1_per_GPa": 3.9, "kinetic_energy_and_motion": "Ba 71%, Ir 25%"}, {"frequency_cm-1": 76, "symmetry": "B1g", "allowed_in": "Raman", "gruneisen_parameter": 1.1, "slope_cm-1_per_GPa": 1.9, "kinetic_energy_and_motion": "Ir 60%, Ba 28%"}, {"frequency_cm-1": 82, "symmetry": "B3g", "allowed_in": "Raman", "gruneisen_parameter": 0.6, "slope_cm-1_per_GPa": 1.1, "kinetic_energy_and_motion": "In 49%, Ba 48%"}, {"frequency_cm-1": 84, "symmetry": "Ag", "allowed_in": "Raman", "gruneisen_parameter": 2.1, "slope_cm-1_per_GPa": 3.9, "kinetic_energy_and_motion": "Ba 47%, Ir 27%, In 26%"}, {"frequency_cm-1": 85, "symmetry": "B2u", "allowed_in": "infrared", "gruneisen_parameter": 2.5, "slope_cm-1_per_GPa": 4.6, "kinetic_energy_and_motion": "Ir 65%, In 20%"}, {"frequency_cm-1": 89, "symmetry": "B1u", "allowed_in": "infrared", "gruneisen_parameter": 1.6, "slope_cm-1_per_GPa": 3.2, "kinetic_energy_and_motion": "Ba 44%, In 42%"}, {"frequency_cm-1": 90, "symmetry": "B3g", "allowed_in": "Raman", "gruneisen_parameter": 1.1, "slope_cm-1_per_GPa": 2.1, "kinetic_energy_and_motion": "Ir 41%, In 31%, Ba 28%"}, {"frequency_cm-1": 102, "symmetry": "Au", "allowed_in": "neither Raman nor infrared", "gruneisen_parameter": 1.1, "slope_cm-1_per_GPa": 2.5, "kinetic_energy_and_motion": "In 100%"}, {"frequency_cm-1": 111, "symmetry": "B2u", "allowed_in": "infrared", "gruneisen_parameter": 2.0, "slope_cm-1_per_GPa": 4.8, "kinetic_energy_and_motion": "Ba 58%, In 41%"}, {"frequency_cm-1": 111, "symmetry": "B3g", "allowed_in": "Raman", "gruneisen_parameter": 1.6, "slope_cm-1_per_GPa": 4.0, "kinetic_energy_and_motion": "In 55%, Ba 24%, Ir 21%"}, {"frequency_cm-1": 118, "symmetry": "Ag", "allowed_in": "Raman", "gruneisen_parameter": 1.8, "slope_cm-1_per_GPa": 4.5, "kinetic_energy_and_motion": "In 77%, Ba 23%"}, {"frequency_cm-1": 132, "symmetry": "B3g", "allowed_in": "Raman", "gruneisen_parameter": 0.9, "slope_cm-1_per_GPa": 2.5, "kinetic_energy_and_motion": "In 65%, Ir 35%"}, {"frequency_cm-1": 140, "symmetry": "B2g", "allowed_in": "Raman", "gruneisen_parameter": 0.3, "slope_cm-1_per_GPa": 1.0, "kinetic_energy_and_motion": "In 100%"}, {"frequency_cm-1": 140, "symmetry": "B1u", "allowed_in": "infrared", "gruneisen_parameter": 0.9, "slope_cm-1_per_GPa": 2.9, "kinetic_energy_and_motion": "In 54%, Ir 42%"}, {"frequency_cm-1": 140, "symmetry": "B3u", "allowed_in": "infrared", "gruneisen_parameter": 0.9, "slope_cm-1_per_GPa": 2.6, "kinetic_energy_and_motion": "In 55%, Ir 41%"}, {"frequency_cm-1": 147, "symmetry": "B2u", "allowed_in": "infrared", "gruneisen_parameter": 0.8, "slope_cm-1_per_GPa": 2.4, "kinetic_energy_and_motion": "In 97%"}, {"frequency_cm-1": 148, "symmetry": "Ag", "allowed_in": "Raman", "gruneisen_parameter": 0.7, "slope_cm-1_per_GPa": 2.3, "kinetic_energy_and_motion": "In 89%"}, {"frequency_cm-1": 152, "symmetry": "B1g", "allowed_in": "Raman", "gruneisen_parameter": 0.6, "slope_cm-1_per_GPa": 2.0, "kinetic_energy_and_motion": "In 79%, Ir 20%"}], "bulk_modulus_GPa": 45, "percent_change_of_axes_for_1_percent_of_volume": {"a": 0.14, "b": 0.72, "c": 0.14}}, "structure": {"cell": {"a": 4.476, "b": 11.678, "c": 8.054}, "sites": [["Ba", "4c", 0, 0.0513, 0.25], ["Ir", "4c", 0, 0.7816, 0.25], ["In", "8f", 0, 0.3327, 0.0559]], "relaxed_in": "r²SCAN", "starting_structure": "a measured one from the Crystallography Open Database"}, "ground_state": {"method": "r²SCAN", "program": "dft", "energy_above_hull_meV_per_atom": 0, "magnetic_order": "none"}, "notes_on_the_results": {"notes": ["If it's really a metal, free electrons largely hide the infrared lines.", "A separate calculation of its harmonic spectrum, by frozen waves, found no imaginary mode at its own wavevectors."]}, "run_times": {"this_property": ["r²SCAN relaxation in a fixed cell, 6 runs (8 atoms, 480 k-points): from 10 s (1 step) to 23 s (4 steps) on 16 vCPUs, summing to 94 s.", "r²SCAN DFPT Γ-point phonons with their ground state, 3 runs (8 atoms, 480 k-points): 7.8 to 10 min each on 16 vCPUs, summing to 27 min.", "Together these used 7.5 vCPU-hours."]}}